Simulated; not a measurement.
{"formula": "CsAg3Se2", "space_group": "C2/m", "property": "large polarons", "method": {"name": "r²SCAN+rVV10, by Fröhlich's model and Feynman's solution of it, from the band masses, the Born charges and the vibrations at Γ, with the response to a field in r²SCAN", "program": "dft", "known_error": "In our tests on six simple semiconductors and halides, the electrons' coupling lay within 20% of the value that follows from measurements in five (listed by Devreese, arXiv:cond-mat/0004497) and was half of it in CuCl (whose measured phonon we took from memory), and holes, edges of d or f bands and compounds of Pb, Bi or Po weren't tested."}, "notes": ["Spin–orbit coupling is left out. Where an edge is made of the levels of Se, other than s levels, it can change that carrier's mass severalfold, and the other values change with the mass.", "Masses are in electron masses, at the polar phonons' energy from each band edge, and α is the Fröhlich coupling. The model leaves out short-range forces, which can trap a carrier whatever its α.", "Here k is in the reciprocal vectors of the cell that is given.", "The remaining notes are on the crystal's structure and ground state.", "r²SCAN+rVV10 puts Cu's and Ag's filled d levels too high, so such a compound's gap is typically 0.6 to 1.1 eV too narrow, and can close."], "caution": "Some of these results are doubtful; see the notes after them.", "structure": {"cell": {"a": 16.583, "b": 4.377, "c": 9.137, "beta": 112.23}, "sites": [["Cs", "4i", 0.138, 0, 0.0459], ["Ag", "4i", 0.0573, 0, 0.4051], ["Ag", "4i", 0.3112, 0, 0.5573], ["Ag", "4i", 0.4128, 0, 0.3638], ["Se", "4i", 0.1948, 0, 0.6879], ["Se", "4i", 0.4767, 0, 0.776]], "relaxed_in": "r²SCAN+rVV10", "starting_structure": "a measured one from the Crystallography Open Database"}, "values": {"electron_frohlich_coupling": null, "electron_polaron_binding_meV": null, "electron_polaron_mass_m_e": null, "hole_frohlich_coupling": null, "hole_polaron_binding_meV": null, "hole_polaron_mass_m_e": null, "mean_longitudinal_polar_phonon_meV": null}, "ground_state": {"method": "r²SCAN+rVV10", "program": "dft", "energy_above_hull_meV_per_atom": 0, "magnetic_order": "none"}, "notes_on_the_results": {"notes": ["A polar vibration is so soft that the coupling depends on small errors in the forces. The lowest polar one lies at 15 cm⁻¹, and its kinetic energy is 81% Ag and 17% Se. Adding (2.5 meV)² to the square of each vibration's energy changes the coupling by more than our limit of 8%.", "ε∞ is 7.36 and ε₀ is too large to be sure of, and 1/ε∞ − 1/ε₀, as a mean over directions, is 0.0881. The longitudinal polar modes that screen most lie between 3 and 20 meV. One mean stands for them only roughly. Of all this, only ε∞ counts as a value.", "Electrons, at Γ: the conductivity mass is 0.18, and α uses ⟨√m⟩² = 0.18. Summed over the polar modes, α is 1.60, and with a mean phonon of 9 meV the length √(ħ/2mω) is 49.6 Å. The polaron is bound by 14.2 meV, and its mass is 0.24. None of these numbers for the electrons counts as a value, since they rest on that soft vibration.", "Holes, at a point near k = (0.27, 0, −0.24): the conductivity mass is 0.54, and α uses ⟨√m⟩² = 0.87. Summed over the polar modes, α is 3.17, and with a mean phonon of 9 meV the length √(ħ/2mω) is 21.8 Å. The polaron is bound by 30.4 meV, and its mass is 3.4. With the band's anisotropy, the coupling is taken to add to the polaron's mass as α = 5.84 would in a round band. By direction and band, the masses run from about 0.20 to 3.6 or more, so one mass stands for them only roughly. The polaron's mass is unsure, since at so strong a coupling it rises steeply with any error in α, and the carrier may trap itself. None of these numbers for the holes counts as a value, since they rest on that soft vibration.", "The lowest vibration at Γ, at 15 cm⁻¹, is too near zero to tell whether the crystal would distort.", "With so narrow a calculated gap, ε∞ and a light band's mass can be far off, and the polarons' values with them."]}, "run_times": {"this_property": ["r²SCAN+rVV10 finite-difference Γ-point phonons with their ground state, 2 runs (12 atoms): 2.9 min (144 k-points) and 8.9 min (525 k-points) on 16 vCPUs (AMD EPYC).", "r²SCAN DFPT permittivity and Born charges with their ground state (12 atoms, 144 k-points, further k-points of its own for the field's response): 11 s on one H100 GPU.", "r²SCAN+rVV10 single point with band energies, 2 runs (12 atoms, 80 k-points): 20 s (bands at 105 k-points) and 37 s (bands at 197 k-points) on 16 vCPUs (Intel Xeon).", "r²SCAN+rVV10 single point with band energies (12 atoms, 80 k-points, bands at 1 k-point): 21 s on 4 vCPUs (Intel Xeon).", "Together these used 3.4 vCPU-hours and 11 s of an H100."]}}